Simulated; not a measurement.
{"formula": "RbK2PdF5", "space_group": "P4/mbm", "property": "relaxed structure and formation energy", "method": {"name": "r²SCAN", "program": "dft", "known_error": "On oxides and halides in our tests, it missed measured formation enthalpies by 0.07 eV per atom and volumes by 1% on average. Its competing phases and elements may have used one too. Put on one zero, their energies agreed within 0.13 meV per atom in nine of ten, but about one magnetic run in fifty ended in another state."}, "notes": ["A learned potential took the relaxation's first steps, and DFT finished it. No distortion of lower symmetry was looked for, except any that an order of spins or orbitals brings, so the crystal may be unstable against one.", "The hull is built from a list of measured and predicted phases of these elements, in the same method. Most of those were relaxed by a learned potential and then loosely by DFT, which in a few left the potential's cell as it was.", "In our tests the cohesive energies of 22 transition metals missed by 0.4 eV per atom on average, and a compound carries its elements' errors in proportion.", "A label such as F1 counts that element's sites, in the structure's order.", "Our list of phases has no other structure of this formula, so none was compared.", "In our tests on compounds of Rh, Ir, Pd, Pt or Au with oxygen or a halogen, the gap in r²SCAN was typically 30 to 50% narrower than HSE06's, which may itself be too wide."], "values": {"formation_energy_eV_per_atom": -2.504, "energy_above_hull_meV_per_atom": 0, "cohesive_energy_eV_per_atom": 3.72, "band_gap_eV": 2.79, "gap_is_direct": true, "least_direct_gap_eV": 2.79, "density_g_per_cm3": 3.81, "volume_Å3_per_atom": 17.67, "magnetic_order": "none", "dimensions_of_bonding": 3, "is_polar": false, "nearest_neighbours_Å": {"Pd–F": 1.96, "K–F": 2.59, "Rb–F": 3.1}, "neighbours": {"Rb": "10 F (8 at 3.10 and 2 at 3.11 Å)", "K": "8 F (2 at 2.59, 2 at 2.65 and 4 at 2.82 Å)", "Pd": "4 F at 1.96 Å [PdF₄ square]", "F1": "4 K at 2.65 Å and 2 Rb at 3.11 Å", "F2": "1 Pd at 1.96 Å, 3 K (1 at 2.59 and 2 at 2.82 Å) and 2 Rb at 3.10 Å"}, "shortest_distances_of_other_pairs_Å": {"K–K": 3.49, "K–Pd": 3.56, "Rb–Pd": 3.58}, "lowest_mixture_of_other_formulas": [{"formula": "K2PdF4", "space_group": "C2/m", "share_of_atoms": 0.389, "formation_energy_eV_per_atom": -2.387, "structure_is_from": "the Materials Project"}, {"formula": "Rb2PdF4", "space_group": "P4/mmm", "share_of_atoms": 0.389, "formation_energy_eV_per_atom": -2.378, "structure_is_from": "OQMD"}, {"formula": "KF", "space_group": "Fm-3m", "share_of_atoms": 0.222, "formation_energy_eV_per_atom": -2.929, "structure_is_from": "the Materials Project"}], "energy_above_that_mixture_meV_per_atom": -1}, "structure": {"cell": {"a": 7.154, "c": 6.215}, "sites": [["Rb", "2a", 0, 0, 0], ["K", "4h", 0.1725, 0.6725, 0.5], ["Pd", "2d", 0, 0.5, 0], ["F", "2b", 0, 0, 0.5], ["F", "8k", 0.363, 0.863, 0.2224]], "relaxed_in": "r²SCAN", "before_relaxation": {"source": "a calculated one from the Materials Project", "space_group": "P4/mbm", "cell": {"a": 7.353, "c": 6.359}, "sites": [["Rb", "2a", 0, 0, 0], ["K", "4h", 0.1765, 0.6765, 0.5], ["Pd", "2d", 0, 0.5, 0], ["F", "2b", 0, 0, 0.5], ["F", "8k", 0.3652, 0.8652, 0.2218]]}}, "notes_on_the_results": {"notes": ["The formation energy is relative to bcc Rb, bcc K, fcc Pd (ferromagnetic in r²SCAN, unlike the real metal; the moments lower it by about 10 meV per atom) and F₂ molecules.", "The relaxed crystal is itself among the listed phases, one from the Materials Project, and the Materials Project or the COD lists a sample in its space group.", "No moments survive from a start with parallel spins.", "The band gap is direct, at A. The conduction bands are as low at R, to within 0.01 eV."]}, "run_times": {"relaxation_and_ground_state": ["r²SCAN single point, 2 runs (18 atoms): 16 s (36 k-points, spin-polarised) and 17 s (128 k-points) on 4 vCPUs (AMD EPYC).", "r²SCAN relaxation (18 atoms, 36 k-points, 5 steps): 15 s on 4 vCPUs (AMD EPYC).", "r²SCAN single point with band energies (18 atoms, 36 k-points, bands at 39 k-points): 6 s on 16 vCPUs (AMD EPYC).", "r²SCAN single point with band energies (18 atoms, 36 k-points, bands at 27 k-points): 17 s on 4 vCPUs (AMD EPYC).", "Together these used 5.9 vCPU-minutes."]}}